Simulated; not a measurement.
{"formula": "NbFeRuIr", "space_group": "Pmmm", "property": "plasma frequency and Fermi velocity", "method": {"name": "r²SCAN", "program": "The DFT code and BoltzTraP2 26.3.1", "known_error": "In our tests on 28 metals, its plasma frequencies missed the measured ones by 13% in the median and were mostly too high, most of all in the magnets Fe and FeSn, at 1.7 and 2.6 times the measured."}, "notes": ["BoltzTraP2 interpolated the bands from 2012 irreducible k-points. The sums over the Fermi surface are at 300 K, without spin–orbit coupling. The plasma frequency is Drude's, unscreened. All electrons are taken to have one mean free path λ, which isn't calculated. Correlations that make electrons heavier are left out.", "These are the figures of the magnetic order that is given, and can change much with that order.", "The remaining notes are on the crystal's structure and ground state.", "r²SCAN puts the magnetic metals Cr, Fe and Co too low in energy beside many of their compounds, so one that has been made can seem unstable, most of all where that element is among its competing phases.", "r²SCAN can give a metal moments that are too large, or that the real one lacks, and can choose the wrong order."], "structure": {"cell": {"a": 3.565, "b": 3.964, "c": 4.061}, "sites": [["Nb", "1a", 0, 0, 0], ["Fe", "1g", 0, 0.5, 0.5], ["Ru", "1f", 0.5, 0.5, 0], ["Ir", "1d", 0.5, 0, 0.5]], "relaxed_in": "r²SCAN", "starting_structure": "a calculated one from the Alexandria database"}, "values": {"plasma_frequency_eV": 4.63, "rms_fermi_velocity_1e5_m_per_s": 4.59, "resistivity_times_mean_free_path_1e-16_ohm_m2": 11.5, "lowest_plasma_frequency_eV": 4.27, "highest_plasma_frequency_eV": 5.05, "resistivity_times_mean_free_path_along_best_axis_1e-16_ohm_m2": 9.53, "resistivity_times_mean_free_path_along_worst_axis_1e-16_ohm_m2": 13.3}, "ground_state": {"method": "r²SCAN", "program": "dft", "energy_above_hull_meV_per_atom": 67, "magnetic_order": "antiferromagnetic"}, "notes_on_the_results": {"notes": ["The plasma frequency is 5.05 eV along c, 4.54 along a and 4.27 along b, with a root mean square of 4.63. On their own k-mesh, these sums have 0.56 states per eV and atom at the Fermi level.", "The resistivity times λ is 9.53 × 10⁻¹⁶ Ω m² along c, 12.3 along a and 13.3 along b, with a harmonic mean of 11.5."]}, "run_times": {"this_property": ["r²SCAN single point with band energies, 11 runs (8 atoms, 800 k-points, spin-polarised): from 17 s (bands at 105 k-points) to 29 s (bands at 503 k-points) on 16 vCPUs (AMD EPYC), summing to 4.5 min.", "BoltzTraP2, band interpolation and Boltzmann transport, 4 runs (8 atoms, 16 bands): from 6 s (105 irreducible k-points) to 27 s (2,012 irreducible k-points) on 4 vCPUs (Intel Xeon), summing to 52 s.", "Together these used 76 vCPU-minutes."]}}